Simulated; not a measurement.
{"series": "Knocking In, kicked with any ligands of its own, off a rearranged form of amorphous InGaZnO₄ with OH, along the normal, after a modification (6 in the cell, or 5.2 per nm²)", "what_changes": "the modifier, and with it the site", "about": "These values are gathered from the members' own records, and the series may have further members that aren't given here. A pair of members is compared in the methods that have both. The methods disagree on it if two put it in opposite orders, each by more than any stated margin, and it's otherwise too close to tell if one is within that margin. Signs are counted likewise. A percentage is null where the mean size is within the margin. Agreement between methods doesn't show that they're right.", "quantities": [{"quantity": "the frozen removal energy, in eV", "methods_and_checks": ["In VASP, on few k-points. The energy to take the kicked atoms far away with every atom frozen, theirs and the slab's, as single points on the r²SCAN structure. The slab and the free atoms are each neutral, and each the lowest that a few starting spins led to. The other methods start from r²SCAN's electronic states, and only rVV10 has long-range dispersion. Nothing relaxes, so it's more than a desorption energy. It can't be measured."], "members": [{"member": "OH replaced by Cl: InCl from atom 70, with 5 bonds to Cl and O", "note": "Its own record lists doubts.", "r²SCAN": 7.47, "r²SCAN+rVV10": 7.86, "PBEsol": 7.15, "RPBE": 5.46, "HSE06": 7.5}, {"member": "added HF: In(OH₂) from atom 69, with 5 bonds to F and O", "note": "Its own record lists doubts.", "r²SCAN": 13.95, "r²SCAN+rVV10": 14.33, "PBEsol": 13.45, "RPBE": 11.41, "HSE06": 14.36}], "agreement": {"margin": 0.1, "all methods": {"on_each_member's_sign": {"agree": 2, "disagree": 0}, "on_each_pair's_order": {"agree": 1, "disagree": 0}}, "r²SCAN+rVV10 against r²SCAN": {"on_each_member's_sign": {"agree": 2, "disagree": 0}, "on_each_pair's_order": {"agree": 1, "disagree": 0}, "mean_difference": 0.385, "mean_absolute_difference_as_percent_of_the_mean_size": 3.6, "mean_absolute_difference_in_changes_between_members_as_percent_of_their_mean_size": 0.2}, "PBEsol against r²SCAN": {"on_each_member's_sign": {"agree": 2, "disagree": 0}, "on_each_pair's_order": {"agree": 1, "disagree": 0}, "mean_difference": -0.41, "mean_absolute_difference_as_percent_of_the_mean_size": 3.8, "mean_absolute_difference_in_changes_between_members_as_percent_of_their_mean_size": 2.8}, "RPBE against r²SCAN": {"on_each_member's_sign": {"agree": 2, "disagree": 0}, "on_each_pair's_order": {"agree": 1, "disagree": 0}, "mean_difference": -2.27, "mean_absolute_difference_as_percent_of_the_mean_size": 21.2, "mean_absolute_difference_in_changes_between_members_as_percent_of_their_mean_size": 8.2}, "HSE06 against r²SCAN": {"on_each_member's_sign": {"agree": 2, "disagree": 0}, "on_each_pair's_order": {"agree": 1, "disagree": 0}, "mean_difference": 0.22, "mean_absolute_difference_as_percent_of_the_mean_size": 2.1, "mean_absolute_difference_in_changes_between_members_as_percent_of_their_mean_size": 5.9}}}]}